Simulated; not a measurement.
{"formula": "HgFeBr4", "space_group": "P-42c", "property": "refractive index and optical absorption", "method": {"name": "r²SCAN+U+rVV10 by independent particles, moved to HSE06's gap, without excitons, local fields, phonons or spin–orbit coupling", "program": "dft", "known_error": "We have no test on magnets, and in our tests on 54 other crystals with direct gaps over 1.2 eV, it missed the refractive index measured below the gap by 3% on average."}, "notes": ["In a magnet one shift for all transitions is crude, and those within an ion's own shell, which colour many such crystals, are missing. If p, d or f levels of Hg form a band edge, spin–orbit coupling mixes them, which can brighten a weak or forbidden transition, though not one that parity forbids.", "The onsets share the error of HSE06's gap. In our tests on 44 magnetic insulators of 3d metals, HSE06 missed the measured gap, mostly an edge of absorption, by 0.7 eV on average, and was usually too wide.", "The remaining notes are on the crystal's structure and ground state.", "In our tests on five chlorides and bromides, the gap in r²SCAN with a U was up to 1.5 eV too narrow.", "r²SCAN+U+rVV10 can choose the wrong magnetic order, or give one to a crystal that really has none."], "caution": "The crystal's structure or ground state is in some doubt; see the notes after the results.", "structure": {"cell": {"a": 5.709, "c": 11.605}, "sites": [["Hg", "2e", 0, 0, 0], ["Fe", "2b", 0.5, 0, 0.25], ["Br", "8n", 0.269, 0.2685, 0.6299]], "relaxed_in": "r²SCAN+U+rVV10 (U = 2.5 eV on Fe)", "starting_structure": "a calculated one from the Alexandria database"}, "values": {"refractive_index_at_long_wavelengths": 2.01, "electronic_permittivity": 4.05, "refractive_index_at_589_nm": 2.13, "refractive_index_at_589_nm_by_polarisation": {"across c": 2.13, "along c": 2.12}, "birefringence_at_long_wavelengths": 0.007, "birefringence_at_589_nm": 0.008, "abbe_number": null, "onset_of_direct_absorption_at_1_per_μm_eV": 2.87, "onset_above_band_gap_eV": 0.61, "onset_of_direct_absorption_at_10_per_μm_eV": 3.33, "direct_absorption_at_589_nm_per_μm": 0, "efficiency_of_an_ideal_solar_cell_0.5_μm_thick_by_direct_absorption_percent": 6.4}, "ground_state": {"method": "r²SCAN+U+rVV10", "program": "dft", "energy_above_hull_meV_per_atom": 67, "magnetic_order": "antiferromagnetic", "kind_of_order_is_decided_in_this_method": false}, "notes_on_the_results": {"notes": ["Every transition is moved up by 0.58 eV, which makes the least direct gap 2.45 eV, as in HSE06. The band gap in HSE06 is 2.26 eV, and without phonons nothing is absorbed between the two.", "The transition across r²SCAN+U+rVV10's least direct gap, at M, is weak: its Kane energy 2|p|²/m is 0.15 eV, as a mean over polarisations (0.22 across c and 0.00 along c). The first transition at that point whose mean Kane energy is 1 eV or more lies 1.03 eV higher.", "Direct absorption that is under 1 per μm, but can still matter in a thick piece, begins at the least direct gap of 2.45 eV.", "The polarisations' onsets lie close together: their spread, from where one reaches 1 per μm to where all do, is 0.02 eV.", "Up to 9 eV, the mean ε₂, smoothed by 0.1 eV, has peaks of 3.5 at 4.4 eV and 5.3 at 8.6 eV.", "The mean index rises by 0.1182 from 656 to 486 nm, for an Abbe number of 9.5, which doesn't count, since the crystal absorbs at or near those wavelengths.", "Sunlight (AM1.5G) offers 9.6 mA/cm² above the band gap of 2.26 eV, of which a film 500 nm thick on a mirror, with no reflection at its front, absorbs 3.6 by direct transitions. With only the radiative loss of a perfect absorber with that gap, a film's efficiency would be 6.4%.", "The remaining notes are on the crystal's structure and ground state.", "The magnetic order is undecided, since the lowest states are too close to rank with confidence."]}, "run_times": {"this_property": ["HSE06 single point with band energies (12 atoms, 18 k-points, bands at 4 k-points, spin-polarised): 61 s on 16 vCPUs (Intel Xeon).", "r²SCAN+U+rVV10 single point with independent-particle optics (12 atoms, 128 k-points, 140 bands, k·p interpolation between the k-points, spin-polarised): 3.2 min on 16 vCPUs (Intel Xeon).", "r²SCAN+U+rVV10 single point with independent-particle optics (12 atoms, 128 k-points, 1 k-point for the optics, 34 empty bands, spin-polarised): 77 s on 16 vCPUs (Intel Xeon).", "Together these used 88 vCPU-minutes."]}}